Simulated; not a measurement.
{"formula": "Fe2Rh3Pd", "space_group": "P4/mmm", "property": "magnetic ground state among collinear orders", "method": {"name": "r²SCAN", "program": "dft", "known_error": "On metals of V to Ni other than oxides and halides in our tests, it told rightly whether a magnet has a net moment or is an antiferromagnet in 82 of 96, made strong magnets' net moments 14% too large on average, and gave moments to 13 of 22 that have no magnetic order. Its competing phases and elements may have used any of our builds. Put on one zero, their energies agreed within 0.13 meV per atom in nine of ten, but about one magnetic run in fifty ended in another state."}, "notes": ["The moments are spins alone, and a site's is that within a sphere whose radius is about 0.4 of its atom's shortest bond.", "A label such as Rh1 counts that element's sites, in the structure's order.", "Moments that are too large can reverse the polarisation's sign, as they do in iron.", "r²SCAN puts the magnetic metals Cr, Fe and Co too low in energy beside many of their compounds, so one that has been made can seem unstable, most of all where that element is among its competing phases.", "In our tests r²SCAN made most magnetic metals' net moments too large, a few by over half. A weak moment can be several times too large, and even a large one may not be real."], "caution": "Some of these results are doubtful; see the notes after them.", "structure": {"cell": {"a": 2.948, "c": 9.608}, "sites": [["Fe", "2g", 0, 0, 0.1607], ["Rh", "1c", 0.5, 0.5, 0], ["Rh", "2h", 0.5, 0.5, 0.3074], ["Pd", "1b", 0, 0, 0.5]], "relaxed_in": "r²SCAN", "starting_structure": "a calculated one from the Alexandria database"}, "values": {"magnetic_order": "ferromagnetic", "kind_of_order_is_decided_in_this_method": true, "net_moment_μB_per_formula_unit": 10.26, "magnetisation_T": 1.43, "site_moments_μB": {"Fe": 3.41, "Rh1": 1.09, "Rh2": 1.09, "Pd": 0.36}, "spin_polarisation_at_fermi_level_percent": -52, "list_of_orders": [{"order": "parallel spins", "energy_meV_per_magnetic_atom": 0}, {"order": "spins opposed in none of the Fe–Fe pairs at 2.95 Å, none at 3.09 Å and all at 6.52 Å", "energy_meV_per_magnetic_atom": 8.8}, {"order": "spins opposed in 1/4 of the Fe–Fe pairs at 2.95 Å, none at 3.09 Å and none at 6.52 Å", "energy_meV_per_magnetic_atom": 164}, {"order": "spins opposed in none of the Fe–Fe pairs at 2.95 Å, all at 3.09 Å and none at 6.52 Å", "energy_meV_per_magnetic_atom": 177}, {"order": "spins opposed in all of the Fe–Fe pairs at 2.95 Å, all at 3.09 Å and all at 6.52 Å", "energy_meV_per_magnetic_atom": 236}]}, "ground_state": {"method": "r²SCAN", "program": "dft", "energy_above_hull_meV_per_atom": 42}, "notes_on_the_results": {"notes": ["By their coarse meshes of k-points, the list's energies can be several meV off.", "The polarisation is averaged over about 0.1 eV, and is negative since it favours the minority spin.", "This is the lowest state found from 15 collinear starts. The list's distances and energies, per Fe, are from rougher runs with fewer k-points, on the structure relaxed from parallel spins. With the full k-points, and relaxed only where that promised a gain, the best other state lies 4.2 meV per Fe higher. The list leaves out further states, from +178 up.", "The ground state leaves out spin–orbit coupling, which is strong on Rh, and can change or remove the moments, and with them the order and any gap."]}}